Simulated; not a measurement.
{"material": "amorphous Al₀.₅Sc₀.₅O₁.₂₉N₀.₁₄ on GaN", "family": "amorphous insulators on GaN and silicon carbide", "design": {"channel": "GaN", "host": "Sc", "guest": "Al", "share": 0.5, "nitrogen": 0.1}, "what": "one periodic stack of amorphous Al₀.₅Sc₀.₅O₁.₂₉N₀.₁₄ and GaN(0001), with two interfaces", "formula": "Al25Ga120Sc25H18N128O72", "method": "Quenched from the melt with the learned potential PET-MAD, and partly relaxed in r²SCAN with the channel's inner planes held. The barriers use this stack's line-up, HSE06 edges for the channel, and dielectric-dependent PBE0 edges for the vibrating glass. The channel is two mirrored halves, whose backs are capped with hydrogen and face each other across a gap.", "check_against_measurements": {"summary": "Barriers for holes were compared with 18 photoemission values from three groups, mostly of simple oxides on GaN. A change of insulator within one group's values was 0.63 eV off, against 1.03 eV for predicting no change, but among the metal oxides alone it was hardly better than predicting no change. Barriers for electrons failed the same check (1.6 eV off, no better than no change), and oxynitrides, the interface's own dipole and the other properties are unchecked.", "properties": {"barrier for holes": {"bar": "missed, with an error in a change of 0.63 eV, where 0.5 was allowed and predicting no change gives 1.03", "least_change_taken_as_resolved": "0.65 eV"}}, "failed": {"barrier for electrons": "an error in a change of 1.63 eV, against a bar of 0.50 and 1.60 for predicting no change"}}, "known_limit": "Against 12 measured cases on GaN and SiC, ten of this method's conduction edges were within about 0.8 eV, as often high as low. MgO's was about 3 eV too low, and that of an oxide of Al and Ti 1.5 eV too high. So a change in the barrier for electrons between insulators was no better than predicting none.", "caveats": ["By our own rule, a cell is partly crystallised if its cations' strongest Bragg peak is over half a perfect crystal's. Glassy ones have 0.15 to 0.4 of it, and some lie between.", "The hybrid's gaps of these glasses can miss those of real films by about 2 eV either way. Silica's is 9.9 eV against a measured 8.9 (Afanas'ev and Stesmans, 2000), and MgO's barriers on GaN are 2.3 eV for holes and 0.1 for electrons, against a measured 1.2 and 2.8 (Supardan and colleagues, 2019)."], "against_photoemission": "This very pair wasn't compared. In the check's Al₂O₃ on GaN, the insulator's conduction edge over the channel's valence edge is 0.13 eV above the median of 3 series of measurements (whose values span 0.8 eV), and the barrier for holes is within 0.1 eV of the median of 2 series of measurements (whose values span 0.8 eV). In the check's Al₀.₆₄Ti₀.₃₆O₁.₆₈ on GaN, the insulator's conduction edge over the channel's valence edge is 1.55 eV above one group's measured value, and the barrier for holes is 0.66 eV above one group's measured value. Nitrogen moves the valence edge, and this design may miss by another amount.", "quench_ps": 14.1, "partly_crystallised": false, "strongest_bragg_peak_of_the_cations": 0.225, "barriers_ev": {"electrons": 2.2, "holes": 0.401}, "r2scan_gap_at_one_k_point_ev": 1.324, "largest_force_left_ev_angstrom": 0.043, "structure_from_learned_potential": {"lattice_angstrom": [[9.567, 5.524, 0.0], [-9.567, 5.524, 0.0], [0.0, 0.0, 45.979]], "sites_fractional": [["Ga", 0.0019, 0.4995, 0.6089], ["Ga", 0.1645, 0.8318, 0.608], ["Ga", 0.9944, 0.9992, 0.6112], ["Ga", 0.1708, 0.3352, 0.612], ["Ga", 0.3312, 0.6673, 0.6089], ["Ga", 0.3332, 0.1663, 0.6118], ["Ga", 0.4996, 0.4995, 0.6104], ["Ga", 0.6652, 0.8293, 0.6109], ["Ga", 0.496, 0.9973, 0.6086], ["Ga", 0.6676, 0.3345, 0.6085], ["Ga", 0.8319, 0.6635, 0.6086], ["Ga", 0.8357, 0.164, 0.6094], ["N", 0.1655, 0.6661, 0.5948], ["N", 0.3305, 0.0008, 0.5956], ["N", 0.1655, 0.1657, 0.5981], ["N", 0.3342, 0.5, 0.5963], ["N", 0.5002, 0.8321, 0.5963], ["N", 0.4986, 0.3324, 0.5966], ["N", 0.6649, 0.6635, 0.596], ["N", 0.8294, 0.9966, 0.5958], ["N", 0.6683, 0.1666, 0.5966], ["N", 0.8345, 0.4982, 0.5952], ["N", 0.9975, 0.8339, 0.5961], ["N", 0.0027, 0.3317, 0.5968], ["Ga", 0.1666, 0.6666, 0.5529], ["Ga", 0.333, 0.0008, 0.5534], ["Ga", 0.1666, 0.1666, 0.5547], ["Ga", 0.3332, 0.4995, 0.5539], ["Ga", 0.5005, 0.833, 0.5537], ["Ga", 0.4993, 0.3332, 0.5539], ["Ga", 0.6661, 0.6663, 0.5537], ["Ga", 0.8328, 0.9992, 0.5537], ["Ga", 0.6673, 0.1667, 0.5537], ["Ga", 0.8338, 0.5, 0.5531], ["Ga", 0.9996, 0.8339, 0.5536], ["Ga", 0.0008, 0.333, 0.554], ["N", 0.0, 0.5, 0.5398], ["N", 0.1667, 0.8333, 0.5398], ["N", 0.0, 0.0, 0.5398], ["N", 0.1667, 0.3333, 0.5398], ["N", 0.3333, 0.6667, 0.5398], ["N", 0.3333, 0.1667, 0.5398], ["N", 0.5, 0.5, 0.5398], ["N", 0.6667, 0.8333, 0.5398], ["N", 0.5, 0.0, 0.5398], ["N", 0.6667, 0.3333, 0.5398], ["N", 0.8333, 0.6667, 0.5398], ["N", 0.8333, 0.1667, 0.5398], ["Ga", 0.0, 0.5, 0.4973], ["Ga", 0.1667, 0.8333, 0.4973], ["Ga", 0.0, 0.0, 0.4973], ["Ga", 0.1667, 0.3333, 0.4973], ["Ga", 0.3333, 0.6667, 0.4973], ["Ga", 0.3333, 0.1667, 0.4973], ["Ga", 0.5, 0.5, 0.4973], ["Ga", 0.6667, 0.8333, 0.4973], ["Ga", 0.5, 0.0, 0.4973], ["Ga", 0.6667, 0.3333, 0.4973], ["Ga", 0.8333, 0.6667, 0.4973], ["Ga", 0.8333, 0.1667, 0.4973], ["N", 0.1667, 0.6667, 0.4833], ["N", 0.3333, 1.0, 0.4833], ["N", 0.1667, 0.1667, 0.4833], ["N", 0.3333, 0.5, 0.4833], ["N", 0.5, 0.8333, 0.4833], ["N", 0.5, 0.3333, 0.4833], ["N", 0.6667, 0.6667, 0.4833], ["N", 0.8333, 1.0, 0.4833], ["N", 0.6667, 0.1667, 0.4833], ["N", 0.8333, 0.5, 0.4833], ["N", 0.0, 0.8333, 0.4833], ["N", 1.0, 0.3333, 0.4833], ["Ga", 0.1667, 0.6667, 0.4408], ["Ga", 0.3333, 1.0, 0.4408], ["Ga", 0.1667, 0.1667, 0.4408], ["Ga", 0.3333, 0.5, 0.4408], ["Ga", 0.5, 0.8333, 0.4408], ["Ga", 0.5, 0.3333, 0.4408], ["Ga", 0.6667, 0.6667, 0.4408], ["Ga", 0.8333, 1.0, 0.4408], ["Ga", 0.6667, 0.1667, 0.4408], ["Ga", 0.8333, 0.5, 0.4408], ["Ga", 0.0, 0.8333, 0.4408], ["Ga", 1.0, 0.3333, 0.4408], ["N", 0.0, 0.5, 0.4269], ["N", 0.1667, 0.8333, 0.4269], ["N", 0.0, 0.0, 0.4269], ["N", 0.1667, 0.3333, 0.4269], ["N", 0.3333, 0.6667, 0.4269], ["N", 0.3333, 0.1667, 0.4269], ["N", 0.5, 0.5, 0.4269], ["N", 0.6667, 0.8333, 0.4269], ["N", 0.5, 0.0, 0.4269], ["N", 0.6667, 0.3333, 0.4269], ["N", 0.8333, 0.6667, 0.4269], ["N", 0.8333, 0.1667, 0.4269], ["Ga", 0.0, 0.5, 0.3843], ["Ga", 0.1667, 0.8333, 0.3843], ["Ga", 0.0, 0.0, 0.3843], ["Ga", 0.1667, 0.3333, 0.3843], ["Ga", 0.3333, 0.6667, 0.3843], ["Ga", 0.3333, 0.1667, 0.3843], ["Ga", 0.5, 0.5, 0.3843], ["Ga", 0.6667, 0.8333, 0.3843], ["Ga", 0.5, 0.0, 0.3843], ["Ga", 0.6667, 0.3333, 0.3843], ["Ga", 0.8333, 0.6667, 0.3843], ["Ga", 0.8333, 0.1667, 0.3843], ["N", 0.1667, 0.6667, 0.3704], ["N", 0.3333, 1.0, 0.3704], ["N", 0.1667, 0.1667, 0.3704], ["N", 0.3333, 0.5, 0.3704], ["N", 0.5, 0.8333, 0.3704], ["N", 0.5, 0.3333, 0.3704], ["N", 0.6667, 0.6667, 0.3704], ["N", 0.8333, 1.0, 0.3704], ["N", 0.6667, 0.1667, 0.3704], ["N", 0.8333, 0.5, 0.3704], ["N", 0.0, 0.8333, 0.3704], ["N", 1.0, 0.3333, 0.3704], ["H", 0.3333, 1.0, 0.3482], ["H", 0.1667, 0.1667, 0.3482], ["H", 0.3333, 0.5, 0.3482], ["H", 0.5, 0.8333, 0.3482], ["H", 0.6667, 0.6667, 0.3482], ["H", 0.6667, 0.1667, 0.3482], ["H", 0.8333, 0.5, 0.3482], ["H", 0.0, 0.8333, 0.3482], ["H", 1.0, 0.3333, 0.3482], ["Ga", 0.9973, 0.4982, 0.0018], ["Ga", 0.1687, 0.8313, 0.0007], ["Ga", 0.0036, 0.9968, 0.0004], ["Ga", 0.166, 0.3314, 0.0005], ["Ga", 0.3354, 0.6692, 0.003], ["Ga", 0.3334, 0.1662, 0.0028], ["Ga", 0.5005, 0.4971, 0.0018], ["Ga", 0.6669, 0.8273, 0.9961], ["Ga", 0.5068, 0.004, 0.9951], ["Ga", 0.6658, 0.331, 0.0016], ["Ga", 0.8324, 0.6641, 0.9987], ["Ga", 0.8399, 0.1635, 0.0005], ["N", 0.1664, 0.6646, 0.0148], ["N", 0.3383, 0.9991, 0.0135], ["N", 0.1656, 0.1665, 0.0148], ["N", 0.3316, 0.4982, 0.0145], ["N", 0.5061, 0.8379, 0.0121], ["N", 0.5015, 0.3332, 0.0157], ["N", 0.6672, 0.6659, 0.0135], ["N", 0.832, 0.9906, 0.0129], ["N", 0.6711, 0.1648, 0.0132], ["N", 0.8318, 0.4989, 0.0144], ["N", 1.0, 0.8294, 0.0137], ["N", 0.002, 0.3332, 0.0145], ["Ga", 0.1665, 0.6666, 0.0571], ["Ga", 0.3349, 0.9995, 0.0561], ["Ga", 0.1662, 0.1667, 0.057], ["Ga", 0.3328, 0.4993, 0.0569], ["Ga", 0.5027, 0.8358, 0.0555], ["Ga", 0.5006, 0.3337, 0.0575], ["Ga", 0.6675, 0.6678, 0.056], ["Ga", 0.8325, 0.9976, 0.0559], ["Ga", 0.6668, 0.1656, 0.0559], ["Ga", 0.8329, 0.5003, 0.0567], ["Ga", 0.9998, 0.8325, 0.0563], ["Ga", 0.0002, 0.3331, 0.0568], ["N", 0.0, 0.5, 0.0704], ["N", 0.1667, 0.8333, 0.0704], ["N", 0.0, 0.0, 0.0704], ["N", 0.1667, 0.3333, 0.0704], ["N", 0.3333, 0.6667, 0.0704], ["N", 0.3333, 0.1667, 0.0704], ["N", 0.5, 0.5, 0.0704], ["N", 0.6667, 0.8333, 0.0704], ["N", 0.5, 0.0, 0.0704], ["N", 0.6667, 0.3333, 0.0704], ["N", 0.8333, 0.6667, 0.0704], ["N", 0.8333, 0.1667, 0.0704], ["Ga", 0.0, 0.5, 0.113], ["Ga", 0.1667, 0.8333, 0.113], ["Ga", 0.0, 0.0, 0.113], ["Ga", 0.1667, 0.3333, 0.113], ["Ga", 0.3333, 0.6667, 0.113], ["Ga", 0.3333, 0.1667, 0.113], ["Ga", 0.5, 0.5, 0.113], ["Ga", 0.6667, 0.8333, 0.113], ["Ga", 0.5, 0.0, 0.113], ["Ga", 0.6667, 0.3333, 0.113], ["Ga", 0.8333, 0.6667, 0.113], ["Ga", 0.8333, 0.1667, 0.113], ["N", 0.1667, 0.6667, 0.1269], ["N", 0.3333, 1.0, 0.1269], ["N", 0.1667, 0.1667, 0.1269], ["N", 0.3333, 0.5, 0.1269], ["N", 0.5, 0.8333, 0.1269], ["N", 0.5, 0.3333, 0.1269], ["N", 0.6667, 0.6667, 0.1269], ["N", 0.8333, 1.0, 0.1269], ["N", 0.6667, 0.1667, 0.1269], ["N", 0.8333, 0.5, 0.1269], ["N", 0.0, 0.8333, 0.1269], ["N", 1.0, 0.3333, 0.1269], ["Ga", 0.1667, 0.6667, 0.1695], ["Ga", 0.3333, 1.0, 0.1695], ["Ga", 0.1667, 0.1667, 0.1695], ["Ga", 0.3333, 0.5, 0.1695], ["Ga", 0.5, 0.8333, 0.1695], ["Ga", 0.5, 0.3333, 0.1695], ["Ga", 0.6667, 0.6667, 0.1695], ["Ga", 0.8333, 1.0, 0.1695], ["Ga", 0.6667, 0.1667, 0.1695], ["Ga", 0.8333, 0.5, 0.1695], ["Ga", 0.0, 0.8333, 0.1695], ["Ga", 1.0, 0.3333, 0.1695], ["N", 0.0, 0.5, 0.1834], ["N", 0.1667, 0.8333, 0.1834], ["N", 0.0, 0.0, 0.1834], ["N", 0.1667, 0.3333, 0.1834], ["N", 0.3333, 0.6667, 0.1834], ["N", 0.3333, 0.1667, 0.1834], ["N", 0.5, 0.5, 0.1834], ["N", 0.6667, 0.8333, 0.1834], ["N", 0.5, 0.0, 0.1834], ["N", 0.6667, 0.3333, 0.1834], ["N", 0.8333, 0.6667, 0.1834], ["N", 0.8333, 0.1667, 0.1834], ["Ga", 0.0, 0.5, 0.2259], ["Ga", 0.1667, 0.8333, 0.2259], ["Ga", 0.0, 0.0, 0.2259], ["Ga", 0.1667, 0.3333, 0.2259], ["Ga", 0.3333, 0.6667, 0.2259], ["Ga", 0.3333, 0.1667, 0.2259], ["Ga", 0.5, 0.5, 0.2259], ["Ga", 0.6667, 0.8333, 0.2259], ["Ga", 0.5, 0.0, 0.2259], ["Ga", 0.6667, 0.3333, 0.2259], ["Ga", 0.8333, 0.6667, 0.2259], ["Ga", 0.8333, 0.1667, 0.2259], ["N", 0.1667, 0.6667, 0.2399], ["N", 0.3333, 1.0, 0.2399], ["N", 0.1667, 0.1667, 0.2399], ["N", 0.3333, 0.5, 0.2399], ["N", 0.5, 0.8333, 0.2399], ["N", 0.5, 0.3333, 0.2399], ["N", 0.6667, 0.6667, 0.2399], ["N", 0.8333, 1.0, 0.2399], ["N", 0.6667, 0.1667, 0.2399], ["N", 0.8333, 0.5, 0.2399], ["N", 0.0, 0.8333, 0.2399], ["N", 1.0, 0.3333, 0.2399], ["H", 0.3333, 1.0, 0.2621], ["H", 0.1667, 0.1667, 0.2621], ["H", 0.3333, 0.5, 0.2621], ["H", 0.5, 0.8333, 0.2621], ["H", 0.6667, 0.6667, 0.2621], ["H", 0.6667, 0.1667, 0.2621], ["H", 0.8333, 0.5, 0.2621], ["H", 0.0, 0.8333, 0.2621], ["H", 1.0, 0.3333, 0.2621], ["O", 0.9011, 0.0422, 0.7616], ["Sc", 0.126, 0.774, 0.7254], ["Al", 0.8486, 0.5059, 0.6699], ["O", 0.4885, 0.0108, 0.6478], ["Al", 0.6541, 0.666, 0.6742], ["Al", 0.1111, 0.9183, 0.9385], ["O", 0.8098, 0.8201, 0.6943], ["N", 0.5102, 0.8113, 0.7488], ["O", 0.2182, 0.0759, 0.8106], ["Al", 0.3231, 0.6361, 0.8901], ["Sc", 0.1557, 0.5138, 0.9417], ["O", 0.9915, 0.4964, 0.9614], ["O", 0.8219, 0.6464, 0.959], ["O", 0.8432, 0.1536, 0.6505], ["O", 0.0535, 0.5887, 0.815], ["O", 0.5577, 0.9138, 0.8403], ["O", 0.4635, 0.2755, 0.754], ["Sc", 0.5183, 0.3239, 0.6749], ["O", 0.6442, 0.7893, 0.9538], ["Al", 0.2962, 0.1158, 0.8937], ["Al", 0.4906, 0.1811, 0.9462], ["O", 0.3653, 0.5365, 0.9164], ["Sc", 0.984, 0.9536, 0.7318], ["Al", 0.4922, 0.6535, 0.7327], ["O", 0.1606, 0.3257, 0.9577], ["O", 0.4887, 0.6268, 0.6944], ["N", 0.995, 0.3513, 0.7391], ["Sc", 0.6071, 0.3718, 0.8802], ["Sc", 0.859, 0.5207, 0.829], ["O", 0.8886, 0.7136, 0.8425], ["Sc", 0.6529, 0.3229, 0.7813], ["O", 0.3059, 0.9149, 0.7483], ["O", 0.9376, 0.116, 0.7023], ["N", 0.9487, 0.9881, 0.8324], ["Al", 0.3406, 0.7858, 0.7665], ["O", 0.0022, 0.6442, 0.6908], ["Sc", 0.3256, 0.0824, 0.7721], ["O", 0.3396, 0.6736, 0.9616], ["O", 0.1999, 0.6545, 0.9127], ["O", 0.1728, 0.8282, 0.9608], ["Al", 0.8096, 0.9705, 0.6744], ["O", 0.1883, 0.361, 0.6525], ["Sc", 0.01, 0.3118, 0.6772], ["Sc", 0.3648, 0.2537, 0.8333], ["Al", 0.3003, 0.495, 0.7896], ["O", 0.8212, 0.313, 0.9148], ["O", 0.4237, 0.1609, 0.8637], ["Al", 0.8267, 0.2622, 0.8776], ["O", 0.462, 0.2618, 0.914], ["O", 0.3055, 0.6522, 0.6486], ["N", 0.3297, 0.4886, 0.748], ["O", 0.5369, 0.4456, 0.8499], ["O", 0.7047, 0.5015, 0.8016], ["O", 0.2138, 0.2716, 0.8541], ["O", 0.4779, 0.5029, 0.9621], ["Sc", 0.0499, 0.1097, 0.796], ["Sc", 0.0148, 0.4373, 0.7848], ["O", 0.0456, 0.013, 0.9605], ["Al", 0.4519, 0.4245, 0.7577], ["O", 0.7714, 0.4469, 0.744], ["O", 0.6047, 0.5833, 0.745], ["O", 0.4892, 0.1938, 0.8067], ["O", 0.0038, 0.5051, 0.6493], ["Al", 0.8298, 0.3445, 0.728], ["Al", 0.475, 0.647, 0.9461], ["O", 0.6776, 0.8145, 0.6504], ["O", 0.1414, 0.0587, 0.7585], ["O", 0.5086, 0.1487, 0.6957], ["Al", 0.1768, 0.4924, 0.7318], ["Sc", 0.3407, 0.8537, 0.9327], ["N", 0.5209, 0.0302, 0.9528], ["Sc", 0.5514, 0.8296, 0.8004], ["O", 0.9725, 0.8341, 0.9148], ["Al", 0.6152, 0.9031, 0.8756], ["O", 0.8297, 0.6455, 0.6488], ["Al", 0.164, 0.6646, 0.6696], ["O", 0.8819, 0.1508, 0.9623], ["Al", 0.8014, 0.8167, 0.8434], ["Al", 0.3375, 0.5316, 0.6689], ["O", 0.4589, 0.9503, 0.7909], ["Al", 0.763, 0.5943, 0.731], ["Sc", 0.5456, 0.9819, 0.7258], ["O", 0.9637, 0.9794, 0.6508], ["O", 0.1472, 0.0124, 0.8718], ["Sc", 0.09, 0.8989, 0.8381], ["O", 0.2537, 0.8471, 0.8367], ["O", 0.3545, 0.1946, 0.9636], ["O", 0.826, 0.3469, 0.7989], ["O", 0.9144, 0.0958, 0.9116], ["N", 0.3415, 0.6746, 0.7984], ["O", 0.6639, 0.9912, 0.6922], ["O", 0.277, 0.9859, 0.9187], ["Al", 0.0308, 0.1481, 0.9412], ["O", 0.4944, 0.5044, 0.6518], ["O", 0.7255, 0.1634, 0.7397], ["Sc", 0.746, 0.1138, 0.9299], ["O", 0.6941, 0.0826, 0.8855], ["O", 0.9798, 0.2777, 0.8628], ["O", 0.1733, 0.636, 0.7498], ["O", 0.1852, 0.1819, 0.9137], ["O", 0.1262, 0.9399, 0.7011], ["O", 0.1883, 0.51, 0.6933], ["Sc", 0.4473, 0.0138, 0.8314], ["Sc", 0.9844, 0.8264, 0.6706], ["N", 0.2472, 0.5639, 0.856], ["O", 0.3551, 0.1769, 0.6522], ["Sc", 0.3436, 0.3405, 0.9357], ["O", 0.7242, 0.5341, 0.9069], ["N", 0.1288, 0.352, 0.8029], ["O", 0.6512, 0.3249, 0.9609], ["O", 0.9254, 0.7481, 0.7393], ["O", 0.6793, 0.3483, 0.6497], ["O", 0.6962, 0.5292, 0.6936], ["O", 0.1587, 0.8212, 0.6483], ["Sc", 0.7816, 0.7332, 0.9207], ["Al", 0.144, 0.3814, 0.8445], ["O", 0.281, 0.806, 0.6947], ["Sc", 0.6619, 0.1452, 0.6695], ["Sc", 0.3253, 0.9882, 0.6748], ["Al", 0.5914, 0.5477, 0.8182], ["O", 0.834, 0.3467, 0.6898], ["O", 0.4338, 0.4473, 0.7972], ["Sc", 0.8144, 0.476, 0.9389], ["Sc", 0.0292, 0.1107, 0.8733], ["Al", 0.23, 0.6762, 0.8292], ["O", 0.6537, 0.7273, 0.8187], ["Al", 0.8891, 0.1563, 0.7376], ["O", 0.7219, 0.8225, 0.8776], ["O", 0.4651, 0.8092, 0.899], ["O", 0.7662, 0.3652, 0.8597]]}, "structure_after_r2scan": {"lattice_angstrom": [[9.567, 5.524, 0.0], [-9.567, 5.524, 0.0], [0.0, 0.0, 45.979]], "sites_fractional": [["Ga", 0.0004, 0.5006, 0.6091], ["Ga", 0.163, 0.8334, 0.6083], ["Ga", 0.9927, 0.0004, 0.6114], ["Ga", 0.1695, 0.3367, 0.6125], ["Ga", 0.3296, 0.6688, 0.6092], ["Ga", 0.332, 0.1681, 0.6118], ["Ga", 0.4984, 0.5016, 0.6107], ["Ga", 0.6642, 0.8305, 0.6109], ["Ga", 0.4943, 0.9986, 0.609], ["Ga", 0.666, 0.3359, 0.6087], ["Ga", 0.831, 0.6643, 0.6086], ["Ga", 0.8342, 0.1653, 0.6097], ["N", 0.1641, 0.6676, 0.595], ["N", 0.3292, 0.0021, 0.5957], ["N", 0.1641, 0.1673, 0.5982], ["N", 0.3328, 0.5015, 0.5965], ["N", 0.4988, 0.8334, 0.5964], ["N", 0.4978, 0.3345, 0.5967], ["N", 0.6642, 0.6648, 0.596], ["N", 0.8282, 0.9981, 0.5958], ["N", 0.6667, 0.1678, 0.5967], ["N", 0.8334, 0.4989, 0.5952], ["N", 0.9962, 0.8353, 0.5961], ["N", 0.0016, 0.333, 0.5969], ["Ga", 0.1665, 0.6668, 0.5532], ["Ga", 0.3328, 0.0008, 0.5536], ["Ga", 0.1663, 0.1668, 0.5549], ["Ga", 0.3331, 0.4997, 0.5541], ["Ga", 0.5003, 0.8332, 0.5539], ["Ga", 0.4992, 0.3335, 0.554], ["Ga", 0.666, 0.6663, 0.5538], ["Ga", 0.8327, 0.9994, 0.5538], ["Ga", 0.6671, 0.1669, 0.5539], ["Ga", 0.8336, 0.5, 0.5532], ["Ga", 0.9994, 0.8341, 0.5538], ["Ga", 0.0009, 0.3332, 0.5542], ["N", 0.0, 0.5, 0.5398], ["N", 0.1667, 0.8333, 0.5398], ["N", 0.0, 0.0, 0.5398], ["N", 0.1667, 0.3333, 0.5398], ["N", 0.3333, 0.6667, 0.5398], ["N", 0.3333, 0.1667, 0.5398], ["N", 0.5, 0.5, 0.5398], ["N", 0.6667, 0.8333, 0.5398], ["N", 0.5, 0.0, 0.5398], ["N", 0.6667, 0.3333, 0.5398], ["N", 0.8333, 0.6667, 0.5398], ["N", 0.8333, 0.1667, 0.5398], ["Ga", 0.0, 0.5, 0.4973], ["Ga", 0.1667, 0.8333, 0.4973], ["Ga", 0.0, 0.0, 0.4973], ["Ga", 0.1667, 0.3333, 0.4973], ["Ga", 0.3333, 0.6667, 0.4973], ["Ga", 0.3333, 0.1667, 0.4973], ["Ga", 0.5, 0.5, 0.4973], ["Ga", 0.6667, 0.8333, 0.4973], ["Ga", 0.5, 0.0, 0.4973], ["Ga", 0.6667, 0.3333, 0.4973], ["Ga", 0.8333, 0.6667, 0.4973], ["Ga", 0.8333, 0.1667, 0.4973], ["N", 0.1667, 0.6667, 0.4833], ["N", 0.3333, 1.0, 0.4833], ["N", 0.1667, 0.1667, 0.4833], ["N", 0.3333, 0.5, 0.4833], ["N", 0.5, 0.8333, 0.4833], ["N", 0.5, 0.3333, 0.4833], ["N", 0.6667, 0.6667, 0.4833], ["N", 0.8333, 1.0, 0.4833], ["N", 0.6667, 0.1667, 0.4833], ["N", 0.8333, 0.5, 0.4833], ["N", 0.0, 0.8333, 0.4833], ["N", 1.0, 0.3333, 0.4833], ["Ga", 0.1667, 0.6667, 0.4408], ["Ga", 0.3333, 1.0, 0.4408], ["Ga", 0.1667, 0.1667, 0.4408], ["Ga", 0.3333, 0.5, 0.4408], ["Ga", 0.5, 0.8333, 0.4408], ["Ga", 0.5, 0.3333, 0.4408], ["Ga", 0.6667, 0.6667, 0.4408], ["Ga", 0.8333, 1.0, 0.4408], ["Ga", 0.6667, 0.1667, 0.4408], ["Ga", 0.8333, 0.5, 0.4408], ["Ga", 0.0, 0.8333, 0.4408], ["Ga", 1.0, 0.3333, 0.4408], ["N", 0.0, 0.5, 0.4269], ["N", 0.1667, 0.8333, 0.4269], ["N", 0.0, 0.0, 0.4269], ["N", 0.1667, 0.3333, 0.4269], ["N", 0.3333, 0.6667, 0.4269], ["N", 0.3333, 0.1667, 0.4269], ["N", 0.5, 0.5, 0.4269], ["N", 0.6667, 0.8333, 0.4269], ["N", 0.5, 0.0, 0.4269], ["N", 0.6667, 0.3333, 0.4269], ["N", 0.8333, 0.6667, 0.4269], ["N", 0.8333, 0.1667, 0.4269], ["Ga", 0.0, 0.5, 0.3843], ["Ga", 0.1667, 0.8333, 0.3843], ["Ga", 0.0, 0.0, 0.3843], ["Ga", 0.1667, 0.3333, 0.3843], ["Ga", 0.3333, 0.6667, 0.3843], ["Ga", 0.3333, 0.1667, 0.3843], ["Ga", 0.5, 0.5, 0.3843], ["Ga", 0.6667, 0.8333, 0.3843], ["Ga", 0.5, 0.0, 0.3843], ["Ga", 0.6667, 0.3333, 0.3843], ["Ga", 0.8333, 0.6667, 0.3843], ["Ga", 0.8333, 0.1667, 0.3843], ["N", 0.1667, 0.6667, 0.3704], ["N", 0.3333, 1.0, 0.3704], ["N", 0.1667, 0.1667, 0.3704], ["N", 0.3333, 0.5, 0.3704], ["N", 0.5, 0.8333, 0.3704], ["N", 0.5, 0.3333, 0.3704], ["N", 0.6667, 0.6667, 0.3704], ["N", 0.8333, 1.0, 0.3704], ["N", 0.6667, 0.1667, 0.3704], ["N", 0.8333, 0.5, 0.3704], ["N", 0.0, 0.8333, 0.3704], ["N", 1.0, 0.3333, 0.3704], ["H", 0.3333, 1.0, 0.3482], ["H", 0.1667, 0.1667, 0.3482], ["H", 0.3333, 0.5, 0.3482], ["H", 0.5, 0.8333, 0.3482], ["H", 0.6667, 0.6667, 0.3482], ["H", 0.6667, 0.1667, 0.3482], ["H", 0.8333, 0.5, 0.3482], ["H", 0.0, 0.8333, 0.3482], ["H", 1.0, 0.3333, 0.3482], ["Ga", 0.9984, 0.4999, 0.0017], ["Ga", 0.1693, 0.8328, 0.0006], ["Ga", 0.0042, 0.9977, 0.0001], ["Ga", 0.1668, 0.3325, 0.0003], ["Ga", 0.3356, 0.6702, 0.0029], ["Ga", 0.3341, 0.1676, 0.0028], ["Ga", 0.5013, 0.4987, 0.0016], ["Ga", 0.6669, 0.828, 0.9961], ["Ga", 0.507, 0.0056, 0.9949], ["Ga", 0.6673, 0.3326, 0.0014], ["Ga", 0.8326, 0.6652, 0.9988], ["Ga", 0.8408, 0.1649, 0.0005], ["N", 0.1672, 0.6662, 0.0148], ["N", 0.3386, 0.0005, 0.0136], ["N", 0.1661, 0.1674, 0.0147], ["N", 0.3323, 0.4995, 0.0145], ["N", 0.5065, 0.8389, 0.0121], ["N", 0.5029, 0.335, 0.0156], ["N", 0.6676, 0.6672, 0.0136], ["N", 0.8329, 0.9915, 0.0129], ["N", 0.6724, 0.1663, 0.0131], ["N", 0.8328, 0.5001, 0.0144], ["N", 0.0008, 0.8307, 0.0137], ["N", 0.0031, 0.3346, 0.0145], ["Ga", 0.1665, 0.6668, 0.057], ["Ga", 0.335, 0.9997, 0.056], ["Ga", 0.1662, 0.1668, 0.0568], ["Ga", 0.3327, 0.4993, 0.0568], ["Ga", 0.5028, 0.8361, 0.0554], ["Ga", 0.5008, 0.3341, 0.0573], ["Ga", 0.6674, 0.6678, 0.0559], ["Ga", 0.8325, 0.9976, 0.0557], ["Ga", 0.6667, 0.1657, 0.0558], ["Ga", 0.8329, 0.5004, 0.0566], ["Ga", 0.9998, 0.8327, 0.0561], ["Ga", 0.0004, 0.3334, 0.0567], ["N", 0.0, 0.5, 0.0704], ["N", 0.1667, 0.8333, 0.0704], ["N", 0.0, 0.0, 0.0704], ["N", 0.1667, 0.3333, 0.0704], ["N", 0.3333, 0.6667, 0.0704], ["N", 0.3333, 0.1667, 0.0704], ["N", 0.5, 0.5, 0.0704], ["N", 0.6667, 0.8333, 0.0704], ["N", 0.5, 0.0, 0.0704], ["N", 0.6667, 0.3333, 0.0704], ["N", 0.8333, 0.6667, 0.0704], ["N", 0.8333, 0.1667, 0.0704], ["Ga", 0.0, 0.5, 0.113], ["Ga", 0.1667, 0.8333, 0.113], ["Ga", 0.0, 0.0, 0.113], ["Ga", 0.1667, 0.3333, 0.113], ["Ga", 0.3333, 0.6667, 0.113], ["Ga", 0.3333, 0.1667, 0.113], ["Ga", 0.5, 0.5, 0.113], ["Ga", 0.6667, 0.8333, 0.113], ["Ga", 0.5, 0.0, 0.113], ["Ga", 0.6667, 0.3333, 0.113], ["Ga", 0.8333, 0.6667, 0.113], ["Ga", 0.8333, 0.1667, 0.113], ["N", 0.1667, 0.6667, 0.1269], ["N", 0.3333, 1.0, 0.1269], ["N", 0.1667, 0.1667, 0.1269], ["N", 0.3333, 0.5, 0.1269], ["N", 0.5, 0.8333, 0.1269], ["N", 0.5, 0.3333, 0.1269], ["N", 0.6667, 0.6667, 0.1269], ["N", 0.8333, 1.0, 0.1269], ["N", 0.6667, 0.1667, 0.1269], ["N", 0.8333, 0.5, 0.1269], ["N", 0.0, 0.8333, 0.1269], ["N", 1.0, 0.3333, 0.1269], ["Ga", 0.1667, 0.6667, 0.1695], ["Ga", 0.3333, 1.0, 0.1695], ["Ga", 0.1667, 0.1667, 0.1695], ["Ga", 0.3333, 0.5, 0.1695], ["Ga", 0.5, 0.8333, 0.1695], ["Ga", 0.5, 0.3333, 0.1695], ["Ga", 0.6667, 0.6667, 0.1695], ["Ga", 0.8333, 1.0, 0.1695], ["Ga", 0.6667, 0.1667, 0.1695], ["Ga", 0.8333, 0.5, 0.1695], ["Ga", 0.0, 0.8333, 0.1695], ["Ga", 1.0, 0.3333, 0.1695], ["N", 0.0, 0.5, 0.1834], ["N", 0.1667, 0.8333, 0.1834], ["N", 0.0, 0.0, 0.1834], ["N", 0.1667, 0.3333, 0.1834], ["N", 0.3333, 0.6667, 0.1834], ["N", 0.3333, 0.1667, 0.1834], ["N", 0.5, 0.5, 0.1834], ["N", 0.6667, 0.8333, 0.1834], ["N", 0.5, 0.0, 0.1834], ["N", 0.6667, 0.3333, 0.1834], ["N", 0.8333, 0.6667, 0.1834], ["N", 0.8333, 0.1667, 0.1834], ["Ga", 0.0, 0.5, 0.2259], ["Ga", 0.1667, 0.8333, 0.2259], ["Ga", 0.0, 0.0, 0.2259], ["Ga", 0.1667, 0.3333, 0.2259], ["Ga", 0.3333, 0.6667, 0.2259], ["Ga", 0.3333, 0.1667, 0.2259], ["Ga", 0.5, 0.5, 0.2259], ["Ga", 0.6667, 0.8333, 0.2259], ["Ga", 0.5, 0.0, 0.2259], ["Ga", 0.6667, 0.3333, 0.2259], ["Ga", 0.8333, 0.6667, 0.2259], ["Ga", 0.8333, 0.1667, 0.2259], ["N", 0.1667, 0.6667, 0.2399], ["N", 0.3333, 1.0, 0.2399], ["N", 0.1667, 0.1667, 0.2399], ["N", 0.3333, 0.5, 0.2399], ["N", 0.5, 0.8333, 0.2399], ["N", 0.5, 0.3333, 0.2399], ["N", 0.6667, 0.6667, 0.2399], ["N", 0.8333, 1.0, 0.2399], ["N", 0.6667, 0.1667, 0.2399], ["N", 0.8333, 0.5, 0.2399], ["N", 0.0, 0.8333, 0.2399], ["N", 1.0, 0.3333, 0.2399], ["H", 0.3333, 1.0, 0.2621], ["H", 0.1667, 0.1667, 0.2621], ["H", 0.3333, 0.5, 0.2621], ["H", 0.5, 0.8333, 0.2621], ["H", 0.6667, 0.6667, 0.2621], ["H", 0.6667, 0.1667, 0.2621], ["H", 0.8333, 0.5, 0.2621], ["H", 0.0, 0.8333, 0.2621], ["H", 1.0, 0.3333, 0.2621], ["O", 0.8937, 0.046, 0.7613], ["Sc", 0.1191, 0.7785, 0.7254], ["Al", 0.8461, 0.5086, 0.6697], ["O", 0.4835, 0.0147, 0.648], ["Al", 0.6444, 0.6686, 0.6748], ["Al", 0.1072, 0.915, 0.9382], ["O", 0.8024, 0.823, 0.6944], ["N", 0.5014, 0.8152, 0.7491], ["O", 0.2095, 0.0783, 0.8107], ["Al", 0.3187, 0.638, 0.8897], ["Sc", 0.154, 0.5131, 0.9413], ["O", 0.9921, 0.4985, 0.9615], ["O", 0.8191, 0.6469, 0.9594], ["O", 0.8384, 0.1565, 0.6506], ["O", 0.044, 0.5929, 0.815], ["O", 0.5515, 0.9232, 0.8405], ["O", 0.4523, 0.2792, 0.7543], ["Sc", 0.5144, 0.3287, 0.6748], ["O", 0.6414, 0.7895, 0.9539], ["Al", 0.287, 0.1149, 0.8933], ["Al", 0.4921, 0.1846, 0.9461], ["O", 0.3624, 0.5388, 0.9163], ["Sc", 0.9754, 0.9561, 0.7319], ["Al", 0.4833, 0.6567, 0.7331], ["O", 0.1613, 0.3265, 0.958], ["O", 0.4798, 0.629, 0.6948], ["N", 0.9864, 0.3544, 0.7391], ["Sc", 0.5984, 0.3742, 0.8801], ["Sc", 0.8495, 0.5249, 0.8289], ["O", 0.8786, 0.7173, 0.8423], ["Sc", 0.643, 0.3269, 0.7814], ["O", 0.3001, 0.919, 0.7474], ["O", 0.9305, 0.1191, 0.7023], ["N", 0.9394, 0.9914, 0.8318], ["Al", 0.3316, 0.7901, 0.7667], ["O", 0.9981, 0.647, 0.6908], ["Sc", 0.3183, 0.084, 0.7724], ["O", 0.3369, 0.6741, 0.9617], ["O", 0.1968, 0.6555, 0.913], ["O", 0.1727, 0.8301, 0.9609], ["Al", 0.8032, 0.9736, 0.6745], ["O", 0.1837, 0.3649, 0.6529], ["Sc", 0.0042, 0.3157, 0.6776], ["Sc", 0.3562, 0.2592, 0.8327], ["Al", 0.2905, 0.4997, 0.7898], ["O", 0.8252, 0.3192, 0.9148], ["O", 0.4129, 0.1642, 0.8634], ["Al", 0.8204, 0.267, 0.8774], ["O", 0.4595, 0.2608, 0.914], ["O", 0.3007, 0.6557, 0.6488], ["N", 0.3208, 0.4928, 0.7483], ["O", 0.5284, 0.4499, 0.8501], ["O", 0.6943, 0.5058, 0.8015], ["O", 0.2038, 0.2733, 0.8537], ["O", 0.4761, 0.5056, 0.9622], ["Sc", 0.0425, 0.1131, 0.7957], ["Sc", 0.0038, 0.4394, 0.785], ["O", 0.0445, 0.0124, 0.9601], ["Al", 0.4428, 0.429, 0.7581], ["O", 0.7616, 0.4487, 0.7439], ["O", 0.5961, 0.5866, 0.7453], ["O", 0.4801, 0.1986, 0.8068], ["O", 0.9999, 0.5068, 0.6495], ["Al", 0.8208, 0.3469, 0.728], ["Al", 0.4718, 0.6485, 0.9458], ["O", 0.6722, 0.8162, 0.6505], ["O", 0.1328, 0.0576, 0.7587], ["O", 0.503, 0.1537, 0.6954], ["Al", 0.168, 0.4967, 0.7321], ["Sc", 0.3383, 0.8553, 0.932], ["N", 0.5189, 0.0317, 0.9529], ["Sc", 0.5406, 0.8348, 0.8008], ["O", 0.9682, 0.8257, 0.915], ["Al", 0.6098, 0.909, 0.8755], ["O", 0.829, 0.6461, 0.6485], ["Al", 0.1602, 0.669, 0.6698], ["O", 0.883, 0.1529, 0.9624], ["Al", 0.7922, 0.8201, 0.843], ["Al", 0.3301, 0.5345, 0.6693], ["O", 0.4427, 0.9528, 0.7913], ["Al", 0.7536, 0.5962, 0.7311], ["Sc", 0.5342, 0.9814, 0.7251], ["O", 0.9578, 0.9806, 0.6508], ["O", 0.1352, 0.0133, 0.8721], ["Sc", 0.081, 0.9012, 0.8379], ["O", 0.2441, 0.8494, 0.8376], ["O", 0.3563, 0.1978, 0.9638], ["O", 0.8152, 0.3511, 0.7993], ["O", 0.9125, 0.0975, 0.9116], ["N", 0.3322, 0.6794, 0.7987], ["O", 0.6574, 0.9931, 0.692], ["O", 0.2708, 0.9842, 0.9179], ["Al", 0.0315, 0.1491, 0.9408], ["O", 0.4911, 0.5087, 0.6519], ["O", 0.7166, 0.1656, 0.7392], ["Sc", 0.7486, 0.1194, 0.9298], ["O", 0.6894, 0.0879, 0.8861], ["O", 0.9707, 0.2792, 0.8624], ["O", 0.165, 0.6405, 0.7501], ["O", 0.1837, 0.1854, 0.914], ["O", 0.1194, 0.9425, 0.701], ["O", 0.1814, 0.5143, 0.6936], ["Sc", 0.4359, 0.0182, 0.8317], ["Sc", 0.9765, 0.8271, 0.6708], ["N", 0.2381, 0.5653, 0.856], ["O", 0.3519, 0.1818, 0.6521], ["Sc", 0.3443, 0.3423, 0.9356], ["O", 0.7162, 0.5337, 0.9076], ["N", 0.1194, 0.3555, 0.8028], ["O", 0.6534, 0.3274, 0.9608], ["O", 0.9172, 0.7489, 0.7391], ["O", 0.6753, 0.351, 0.6498], ["O", 0.6891, 0.5338, 0.6936], ["O", 0.1541, 0.8243, 0.6485], ["Sc", 0.7777, 0.7328, 0.9211], ["Al", 0.1349, 0.3838, 0.8443], ["O", 0.2772, 0.8113, 0.6946], ["Sc", 0.6568, 0.1483, 0.6696], ["Sc", 0.3184, 0.9928, 0.675], ["Al", 0.5815, 0.5516, 0.8184], ["O", 0.8283, 0.3505, 0.6899], ["O", 0.4235, 0.4509, 0.7975], ["Sc", 0.8151, 0.48, 0.9384], ["Sc", 0.0192, 0.1124, 0.8723], ["Al", 0.2199, 0.6789, 0.8296], ["O", 0.6421, 0.731, 0.8189], ["Al", 0.8799, 0.1589, 0.7375], ["O", 0.717, 0.8295, 0.8774], ["O", 0.4605, 0.8116, 0.8989], ["O", 0.7582, 0.3691, 0.86]]}, "definitions": "The barrier for holes is the channel's valence edge less the insulator's, and that for electrons is the insulator's conduction edge less the channel's. By our own rule, the glass's valence edge passes over one filled level for every 20 anions, which in oxides usually puts it 0.2 to 0.7 eV under the highest, and with nitrogen can put it further. Its conduction edge passes over up to as many empty levels that are spread over fewer than ten atoms.", "run_times": ["r²SCAN and HSE06 on the channel's crystal (4 atoms): 11 s on 16 vCPUs (Intel Xeon).", "melt, quench and vibrations of the glass with PET-MAD, 6 runs (117 atoms): 1,244 to 2,709 s each on 4 vCPUs (AMD EPYC, Intel Xeon).", "r²SCAN relaxation of the glass in the DFT code, 6 runs (117 atoms): 104 to 461 s each on 16 vCPUs (AMD EPYC, Intel Xeon).", "levels of the glass in the DFT code, once with HSE06 and twice with dielectric-dependent PBE0, 6 runs (117 atoms): 221 to 596 s each on 16 vCPUs (AMD EPYC, Intel Xeon).", "melt and quench of the insulator on the channel with PET-MAD, 10 runs (298 atoms): 1,345 to 2,176 s each on 16 vCPUs (AMD EPYC).", "r²SCAN relaxation of the stack in the DFT code, 10 runs (388 atoms): 337 to 770 s each on 16 vCPUs (Intel Xeon)."]}